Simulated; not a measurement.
{"formula": "Li2CoP4O12", "space_group": "C2/c", "property": "magnetic ground state among collinear orders", "method": {"name": "r²SCAN+U (U = 2.3 eV on Co)", "program": "dft", "known_error": "On oxides and halides with a U in our tests, it told rightly whether a magnet has a net moment or is an antiferromagnet in 158 of 184, missed measured ordered moments by 0.3 μB on average, and gave an order to 10 of 11 that really have none. Its competing phases and elements may have used any of our builds. Put on one zero, their energies agreed within 0.13 meV per atom in nine of ten, but about one magnetic run in fifty ended in another state."}, "notes": ["The moments are spins alone, and a site's is that within a sphere whose radius is about 0.4 of its atom's shortest bond.", "In our tests on oxides, the gap in r²SCAN with a U missed measured ones by 0.5 eV on average, and was about as often too wide as too narrow."], "caution": "Some of these results are doubtful; see the notes after them.", "structure": {"cell": {"a": 9.166, "b": 14.277, "c": 7.545, "beta": 102.55}, "sites": [["Li", "8f", 0.1623, 0.1534, 0.2453], ["Co", "4e", 0, 0.6283, 0.25], ["P", "8f", 0.1002, 0.1744, 0.6221], ["P", "8f", 0.1373, 0.4275, 0.1737], ["O", "4e", 0, 0.3895, 0.25], ["O", "4e", 0, 0.8687, 0.25], ["O", "8f", 0.0257, 0.1623, 0.4282], ["O", "8f", 0.1392, 0.4679, 0.6671], ["O", "8f", 0.1485, 0.3727, 0.0095], ["O", "8f", 0.1519, 0.2706, 0.6884], ["O", "8f", 0.2329, 0.1018, 0.6574]], "relaxed_in": "r²SCAN+U (U = 2.3 eV on Co)", "starting_structure": "a calculated one from the Materials Project"}, "values": {"magnetic_order": "ferromagnetic", "kind_of_order_is_decided_in_this_method": false, "net_moment_μB_per_formula_unit": 3.0, "magnetisation_T": 0.15, "site_moments_μB": {"Co": 2.64}, "list_of_orders": [{"order": "spins opposed in all of the Co–Co pairs at 5.26 Å and none at 6.31 Å", "energy_meV_per_magnetic_atom": -0.1}, {"order": "spins opposed in half of the Co–Co pairs at 5.26 Å and half at 6.31 Å", "energy_meV_per_magnetic_atom": 0.0}, {"order": "spins opposed in half of the Co–Co pairs at 5.26 Å and none at 6.31 Å", "energy_meV_per_magnetic_atom": 0.0}, {"order": "spins opposed in all of the Co–Co pairs at 5.26 Å and half at 6.31 Å", "energy_meV_per_magnetic_atom": 0.0}, {"order": "parallel spins", "energy_meV_per_magnetic_atom": 0}]}, "ground_state": {"method": "r²SCAN+U", "program": "dft", "energy_above_hull_meV_per_atom": 27}, "notes_on_the_results": {"notes": ["By their coarse meshes of k-points, the list's energies can be several meV off.", "The lowest orders that were compared lie within 1 meV per magnetic atom of each other, so in this method the crystal would order only below about 10 K, if at all, unless other pairs of spins couple more strongly.", "Another structure of this formula, one from the Materials Project in space group P2_1/c, lies 11 meV per atom below the crystal.", "The magnetic order is undecided, since the lowest states are too close to rank with confidence. One of them has opposed spins and no net moment, and the values are for another.", "This is the lowest state found from ten collinear starts. The list's distances and energies, per Co, are from rougher runs with fewer k-points, on the structure relaxed from parallel spins. The differences below zero are too small for those runs to tell, and the lowest had no final run. The list leaves out further states, from 0.0 up.", "The electrons with a U may settle in several states, and this is the lowest that a search found in this cell."]}}